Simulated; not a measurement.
{"film": "amorphous InGaZnO₄ of low density (5.53 g/cm³)", "defect": "an oxygen vacancy", "method": "Plane-wave PAW DFT in VASP 6.6.1, with the potentials In_d, Ga_d_GW, Zn, O and H, at 450 eV, in a periodic amorphous cell of about 72 metal atoms, made self-consistent at the one k-point (¼, ¼, ¼). Each run begins with a rough one in PBEsol, which in a charged cell gives a BRMIX warning, as it starts from neutral atoms. Every run is a single point at a structure that r²SCAN relaxed in our DFT code, in a cell that a learned potential had quenched. A defect's structure is a minimum from a search about one site. It needn't be the lowest there, nor its charge the stable one. The cell has one defect for about 100 O, and a uniform background cancels any charge. Its O are matched to the perfect film's by the least movement, which also names any vacant site, and a distance from the defect is from the nearest of that site and its H. r²SCAN and LAK are meta-GGAs, and HSE06 is a screened hybrid. A hyperfine coupling, as ESR or ENDOR sees it, is between the cell's one unpaired electron and a nucleus, with the atoms at rest, scalar relativity and no spin–orbit coupling. It has an isotropic (Fermi contact) part and a dipolar one, and its principal values include both. The core's polarisation is included for O, and left out for the metals. The nuclear g-factors are 5.586 for ¹H, −0.758 for ¹⁷O, 1.231 for ¹¹⁵In, 1.344 for ⁶⁹Ga and 0.350 for ⁶⁷Zn, from PySCF's table. An atom's spin is that within its own sphere, so the atoms' spins add up to less than one, and H's small sphere holds only about 37% of a neutral H atom's. The spread is the share of the atoms over which the spin lies, by the participation ratio of their spins' sizes. The pattern's standard deviation is that in field of all the ESR lines together, resolved splittings included, from the couplings of all the cell's In, Ga and H, taken as those isotopes, over all directions, at a g of 2 and in a much greater field. It isn't one line's width, and where one nucleus gives most of it, ESR may see separate lines. In, Ga and Zn count as bonded to O within 2.65, 2.35 and 2.5 Å, and to H within 2.45, 2.2 and 2.25, and H to O within 1.3. Sites with no such form, which can be most of them, give no value. Two sites that lead to one form count once, and a quantity is over those that have it in all its methods.", "film's_making": "The film is modelled by 8 cubic, periodic and stoichiometric cells of 168 atoms, with no surface and no hydrogen of their own. A learned potential cooled each from a melt, at 10 K/ps from 1,900 to 700 K, in a swollen box that it then released, which left it less dense, with wider voids. r²SCAN relaxed the cells to zero pressure, though a cube keeps a shear stress of about 1 GPa, and aged them: it put a vacancy (neutral, and +2) or a proton at each O, or a hydride beside each metal atom, relaxed, undid that and relaxed again, and kept any form that was over 0.04 eV lower with no O–O or metal–metal bond. A wider search can still find lower ones. A sputtered or ALD film isn't made so, and its structure may differ.", "known_errors": "Such a form is almost never the stable one, and many sites have none. Of about 2,100, 99% lay over the mean of the two neighbouring charges in HSE06, and a neutral H atom by 1.7 to 3.2 eV. In eight small radicals in r²SCAN, each element's largest principal values were on average within 3% of those of PySCF with all electrons. In another, whose spin lies in a p orbital of O, r²SCAN's isotropic part there was 50% too large, and HSE06's 4%. At a Zn with spin in its d shell, the core's term that is left out can exceed the isotropic coupling. In six defects' cells in r²SCAN, four k-points moved the largest isotropic coupling by at most 3%, though in three the gap closed, so a larger cell, which wasn't tried, might not hold the electron so. LAK's and HSE06's values are at r²SCAN's structure, and would differ at their own. No second code has repeated a film.", "lab_check": "Against the largest principal values at ten nuclei, of interstitial Zn in ZnSe, H in CaF₂, muonium in MgO and the radicals ZnH, GaO and InO, HSE06's median miss was 5%, with eight within 30%, which passes our bars of 15% and three quarters. r²SCAN's was 5%, and LAK's 6%. But the only Ga and In among them, in GaO and InO, were 46 and 68% too small in HSE06, 30 and 44% in r²SCAN, and 10 and 12% in LAK. We found no measured coupling of a vacancy, or in a film.", "summary_of": "Hyperfine couplings", "density_g/cm³": 5.53, "cells": 8, "the standard deviation of the whole ESR pattern at charge +1, in mT": {"values": 29, "how_many_of_those_are_of_a_form_that": {"is shallow in r²SCAN, and may ionise in a larger cell": 5, "lies over another that a wider search found at its site": 2}, "mean": {"r²SCAN": 192.1, "LAK": 191.0, "HSE06": 206.3}, "standard_deviation": {"r²SCAN": 147.8, "LAK": 153.0, "HSE06": 160.8}, "least": {"r²SCAN": 11.5, "LAK": 11.3, "HSE06": 11.0}, "most": {"r²SCAN": 532.5, "LAK": 561.9, "HSE06": 587.7}}, "¹¹⁵In's isotropic coupling at the metal with the most spin at charge +1, in MHz": {"values": 13, "how_many_of_those_are_of_a_form_that": {"lies over another that a wider search found at its site": 1, "is shallow in r²SCAN, and may ionise in a larger cell": 2}, "mean": {"r²SCAN": 2935, "LAK": 2957, "HSE06": 3181}, "standard_deviation": {"r²SCAN": 1346, "LAK": 1446, "HSE06": 1460}, "least": {"r²SCAN": 1515, "LAK": 1492, "HSE06": 1635}, "most": {"r²SCAN": 5183, "LAK": 5472, "HSE06": 5722}, "mean_by_the_atom's_neighbours,_or_for_a_hydroxyl's_H_by_its_O's": {"4 O (8 values)": {"r²SCAN": 3070, "LAK": 3103, "HSE06": 3339}, "5 O (4 values)": {"r²SCAN": 2107, "LAK": 2047, "HSE06": 2286}}}, "⁶⁹Ga's isotropic coupling at the metal with the most spin at charge +1, in MHz": {"values": 15, "how_many_of_those_are_of_a_form_that": {"is shallow in r²SCAN, and may ionise in a larger cell": 3, "lies over another that a wider search found at its site": 1}, "mean": {"r²SCAN": 1480, "LAK": 1528, "HSE06": 1525}, "standard_deviation": {"r²SCAN": 545, "LAK": 582, "HSE06": 568}, "least": {"r²SCAN": 814, "LAK": 824, "HSE06": 836}, "most": {"r²SCAN": 2850, "LAK": 2989, "HSE06": 2908}}}